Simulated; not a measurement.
{"material": "amorphous Mg₀.₅Si₀.₅O₁.₂₉N₀.₁₄ on 4H-SiC", "family": "amorphous insulators on GaN and silicon carbide", "design": {"channel": "4H-SiC", "host": "Si", "guest": "Mg", "share": 0.5, "nitrogen": 0.1}, "what": "band alignment of amorphous Mg₀.₅Si₀.₅O₁.₂₉N₀.₁₄ on 4H-SiC(0001)", "method": "The line-up is the mean of 10 stacks in r²SCAN, and the insulator's edges are the median of 6 vibrating cells in dielectric-dependent PBE0. All were quenched with the learned potential PET-MAD. The channel's edges are HSE06's, with spin–orbit coupling. The code is our DFT code, but for the channel's lattice and spin–orbit shift and the permittivity, which are VASP's. The interfaces are abrupt, with no interlayer. A stack has a gap if r²SCAN gives it over 0.3 eV at its one k-point. The others are averaged in, and the barriers are unsound if they are the majority. The optical permittivity is from r²SCAN in VASP.", "check_against_measurements": {"summary": "Barriers for holes were compared with 18 photoemission values from three groups, mostly of simple oxides on GaN. A change of insulator within one group's values was 0.63 eV off, against 1.03 eV for predicting no change, but among the metal oxides alone it was hardly better than predicting no change. Barriers for electrons failed the same check (1.6 eV off, no better than no change), and oxynitrides, the interface's own dipole and the other properties are unchecked.", "properties": {"barrier for holes": {"bar": "missed, with an error in a change of 0.63 eV, where 0.5 was allowed and predicting no change gives 1.03", "least_change_taken_as_resolved": "0.65 eV"}}, "failed": {"barrier for electrons": "an error in a change of 1.63 eV, against a bar of 0.50 and 1.60 for predicting no change"}}, "known_limit": "Against 12 measured cases on GaN and SiC, ten of this method's conduction edges were within about 0.8 eV, as often high as low. MgO's was about 3 eV too low, and that of an oxide of Al and Ti 1.5 eV too high. So a change in the barrier for electrons between insulators was no better than predicting none.", "caveats": ["By our own rule, a cell is partly crystallised if its cations' strongest Bragg peak is over half a perfect crystal's. Glassy ones have 0.15 to 0.4 of it, and some lie between.", "The hybrid's gaps of these glasses can miss those of real films by about 2 eV either way. Silica's is 9.9 eV against a measured 8.9 (Afanas'ev and Stesmans, 2000), and MgO's barriers on GaN are 2.3 eV for holes and 0.1 for electrons, against a measured 1.2 and 2.8 (Supardan and colleagues, 2019)."], "why_null": "On GaN, this method put the conduction edge about 3 eV too low for MgO, and 1.5 eV too high for an oxide of Al and Ti, so it gives no barrier for electrons for insulators like those.", "against_photoemission": "This very pair wasn't compared. In the check's SiO₂ on 4H-SiC, the insulator's conduction edge over the channel's valence edge is 0.13 eV above one group's measured value, and the barrier for holes is 0.88 eV above one group's measured value. Nitrogen moves the valence edge, and this design may miss by another amount.", "percent_of_stacks_with_a_gap": 100.0, "channel_gap_ev": 3.137, "values": {"electron_barrier_ev": null, "hole_barrier_ev": 1.641, "insulator_gap_ev": 6.702, "density_g_cm3": 2.527, "optical_permittivity": 2.503}, "standard_errors_of_sampling": {"electron_barrier_ev": null, "hole_barrier_ev": 0.185, "insulator_gap_ev": 0.085, "density_g_cm3": 0.034, "optical_permittivity": 0.027}, "partly_crystallised_but_counted_with_the_rest": {"stacks": "0 of 10", "cells_of_the_glass": "0 of 6"}, "definitions": "The barrier for holes is the channel's valence edge less the insulator's, and that for electrons is the insulator's conduction edge less the channel's. By our own rule, the glass's valence edge passes over one filled level for every 20 anions, which in oxides usually puts it 0.2 to 0.7 eV under the highest, and with nitrogen can put it further. Its conduction edge passes over up to as many empty levels that are spread over fewer than ten atoms.", "run_times": ["r²SCAN and HSE06 on the channel's crystal in our DFT code (8 atoms): 8 s on 16 vCPUs (Intel Xeon).", "melt, quench and vibrations of the glass with PET-MAD, 6 runs (126 atoms): 2,773 to 2,915 s each on 4 vCPUs (AMD EPYC).", "r²SCAN relaxation of the glass in our DFT code, 6 runs (126 atoms): 111 to 414 s each on 16 vCPUs (AMD EPYC).", "levels of the glass in our DFT code, once with HSE06 and twice with dielectric-dependent PBE0, 6 runs (126 atoms): 285 to 457 s each on 16 vCPUs (AMD EPYC).", "melt and quench of the insulator on the channel with PET-MAD, 10 runs (296 atoms): 785 to 2,644 s each on 16 vCPUs (AMD EPYC, Intel Xeon).", "r²SCAN relaxation of the stack in our DFT code, 10 runs (392 atoms): 193 to 670 s each on 16 vCPUs (AMD EPYC, Intel Xeon)."]}